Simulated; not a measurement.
{"formula": "PrRh3C", "space_group": "Pm-3m", "property": "surface energy and work function", "of": {"face": "(1 1 0)", "termination": "half a plane of Rh, with PrRhC at 1.49 Å beneath it as cut"}, "method": {"name": "r²SCAN on a slab", "program": "our DFT code", "known_error": "In our r²SCAN tests, work functions were 0.2 eV too low on average and up to 0.7 (37 faces of 16 crystals), and five elements' mean surface energies within 21% of measurement; compounds' are untested."}, "notes": ["The surface stress is rough: in our test on one face of a metal, it went from 0.8 to 1.9 N/m with the mesh and the thickness.", "The cut leaves half of one plane on each side, and a face that ends in a whole plane can have very different values.", "The cut breaks 23.8 Pr–Rh (2.98 Å), 23.8 Rh–Rh (2.98 Å) and 7.9 Rh–C (2.11 Å) bonds per nm², for the two new faces together.", "The slab is bare and stoichiometric. A learned potential (PET-OMat) chose its cut and starting positions, from which r²SCAN relaxed it. A reconstruction may have been missed, and no other thickness was tried.", "The remaining notes are on the crystal's structure and ground state.", "Pr is calculated as trivalent, with its 4f electrons held in the core, so their moment and levels are left out. Its PAW file is pslibrary's, regenerated with an added f projector that was set by agreement with VASP."], "structure": {"cell": {"a": 4.219}, "sites": [["Pr", "1a", 0, 0, 0], ["Rh", "3c", 0, 0.5, 0.5], ["C", "1b", 0.5, 0.5, 0.5]], "relaxed_in": "r²SCAN", "starting_structure": "a calculated one from the Materials Project", "slab": {"atoms": 50, "thickness_A": 14.9, "surface_cell": {"a": 5.97, "b": 8.44, "gamma": 90.0}}}, "values": {"surface_energy_J_per_m2": 1.7, "work_function_eV": 3.54, "tensile_surface_stress_averaged_over_directions_N_per_m": 2.0, "outer_atoms_move_out_from_slab_middle_A": {"Rh": -0.26}}, "ground_state": {"method": "r²SCAN", "program": "our DFT code", "energy_above_hull_meV_per_atom": 12, "magnetic_order_without_4f_moments": "none"}, "run_times": {"this_property": ["The learned potential PET-OMat, first guess at the structure, which DFT may not use (5 atoms): 9 s on 4 vCPUs (AMD EPYC).", "The learned potential PET-OMat, screening and relaxations of candidate slabs, 3 runs (at most 112 atoms): from 44 s (1 face) to 2.5 min (7 faces) on 16 vCPUs (AMD EPYC), summing to 4.0 min.", "Our DFT code, r²SCAN relaxation in a fixed cell, 4 runs (cell with vacuum): from 18 s (20 atoms, 81 k-points, 5 steps) to 3.7 min (60 atoms, 28 k-points, 15 steps) on 16 vCPUs, summing to 5.2 min.", "Our DFT code, r²SCAN single point, 6 runs: from 18 s (20 atoms, 169 k-points, cell with vacuum) to 2.0 min (50 atoms, 70 k-points, cell with vacuum) on 16 vCPUs, summing to 5.3 min.", "Our DFT code, r²SCAN single point, 2 runs (5 atoms): 8 s (2,704 k-points) and 18 s (2,700 k-points) on 4 vCPUs (AMD EPYC).", "Together these used 3.9 vCPU-hours.", "These runs were for 4 cuts of its faces together."]}}